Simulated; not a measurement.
{"step": "CCHCHCHCHC* + O* → CCHCHCHCC* + OH*", "face": "Ir(100)", "about": "Part of a network of reactions for the thermal atomic layer deposition of Ir on itself. The slab was cut from the crystal at rev-vdW-DF2's lattice (a = 3.859 Å), and is 7.7 Å thick, with its lowest 60% of atoms held. In rev-vdW-DF2 its surface energy is 22% above that of the lowest face that was tried, (111). In rev-vdW-DF2's tests of this slab with Cl, CO and an adatom, a finer k-mesh than the energies' moved an energy of adsorption by up to 0.009 eV (0.5%), a wider cell (where the site was the same) by 0.02 eV (0.9%), and more held layers by 0.06 eV (3.3%), where the percentages are of those energies' mean size. This face is as it was cut. A real clean Ir(100) takes on a denser, nearly hexagonal top layer, which many adsorbates undo, and which wasn't calculated.", "method": "Plane-wave PAW DFT in our DFT code. rev-vdW-DF2 made the structures and vibrations, from starts that learned potentials proposed, and r²SCAN+rVV10, optB88-vdW and RPBE are single points on those structures. optB88-vdW is close kin to rev-vdW-DF2, so their agreement shows little, and RPBE has no dispersion, so it binds large fragments too weakly. A star marks what is adsorbed. Each fragment is alone in its cell on a clean face, where a film that grows is crowded and rough. Energies are electronic, with no zero-point energy unless they say so. The slab is Ir80, with its lowest 48 atoms held, in a cell of 1.19 nm² by 25 Å, with a dipole correction. Its k-mesh is 2×2 shifted for structures and 3×3 shifted for energies, which are extrapolated from a Gaussian smearing of 0.2 eV. Each energy had a search for lower electronic states. rev-vdW-DF2's also tested for a magnet, and the other methods have spin only where it found one. Wavenumbers are with the slab held still, so by the reduced mass the stretch of a bond to one of its atoms is too low, by up to about half where that atom is much the lighter. Reactants and products are each at their lowest found, and apart, from runs that aren't among those timed here. Atoms count as bonded within 1.22 times the sum of their covalent radii plus 0.1 Å, and hollows of different stacking aren't told apart.", "search": "The learned potential PET-MAD began 18 scans and 40 guesses with the bonds half made, and refined the lowest, which it also tried at 24 other places. Another learned potential climbed from 32 copies of the lowest tops. DFT tried 4 of the lowest paths, and a lower one may exist. Moves between sites and conformers are taken to be faster than the step. One calculator jumped between all these structures, which is the likely cause of any warning on its trajectory's energy.", "known_errors": ["Against 15 barriers of small molecules on Ru, Rh, Ir and NiAl, derived from measurements (three are those of functionals that match molecular beams, one of them RPBE), the mean absolute error was 0.41 eV (46% of the mean size) in rev-vdW-DF2, 0.50 (55%) in r²SCAN+rVV10, 0.35 (39%) in optB88-vdW and 0.16 (18%) in RPBE. On average rev-vdW-DF2 put the 7 from the gas 0.56 eV (77%) too low, the 5 splittings on the surface 0.29 eV (31%) too low and the 3 recombinations 0.28 eV (22%) too high. In rev-vdW-DF2, 29 differences between them of over 0.2 eV (0.87 on average) were 58% off, and 86% had the right sign. So rev-vdW-DF2 missed our pass mark (0.2 eV and 25%, with differences under 50% off and 85% right in sign). RPBE met it. Trends between faces are barely tested. No measured case had a halogen, a precursor or a large ligand, or was on Mo or a silicide.", "A random 162 steps were searched again on PET-MAD alone, about three times as hard and from another seed. In rev-vdW-DF2 its top was over 0.1 eV lower (about 14% of a typical barrier) in 24, and that much higher in 11. Only 10 of the lower ones were converged saddles that lead to the products, and those were at most 0.5 eV lower.", "As a test of the program alone, VASP made r²SCAN+rVV10 single points on the same structures for 1099 steps of smaller fragments without spin. Its barriers differed from our DFT code's by a mean 0.004 eV (0.6% of their mean size), and by at most 0.03."], "outcome": "The top is a saddle that was converged on DFT's forces, with a negative curvature along its mode. DFT relaxations from its two sides gave the structures before and after it. Those could stop at 0.05 eV/Å, so either may be a shelf and no true minimum.", "top_above_the_reactants_eV": {"rev-vdW-DF2": 1.31, "r²SCAN+rVV10": 1.45, "optB88-vdW": 1.19, "RPBE": 1.1, "range": "0.35 eV, 28% of their mean size (0.26 eV without RPBE)"}, "reaction_energy_eV": {"rev-vdW-DF2": -0.36, "r²SCAN+rVV10": -0.5, "optB88-vdW": -0.35, "RPBE": -0.35, "range": "0.15 eV, 38% of their mean size (0.15 eV without RPBE)", "signs": "agree"}, "rates": {"about": "By transition-state theory, at kT/h over the highest in free energy of the top and the two sides, with no tunnelling, diffusion or count of equivalent paths. Where two fragments meet, a constant is per site, and is to be multiplied by both coverages. The adsorbate's atoms vibrate harmonically on a rigid slab, with imaginary modes and those under 50 cm⁻¹ raised to that, which understates the entropy of what is loosely bound.", "°C": [200, 300, 400], "forward": {"rev-vdW-DF2_zero_point_change_to_the_top_eV": -0.1, "rev-vdW-DF2_prefactor_over_the_top_at_300_°C_per_s": "4.0e+13", "log10_rate_constant_per_s": {"rev-vdW-DF2": [0.6, 3.0, 4.6], "r²SCAN+rVV10": [-0.8, 1.8, 3.6], "optB88-vdW": [1.9, 4.0, 5.5], "RPBE": [2.9, 4.8, 6.2], "range": [3.7, 3.0, 2.6], "range_without_RPBE": [2.7, 2.2, 1.9]}}, "backward": {"rev-vdW-DF2_zero_point_change_to_the_top_eV": -0.12, "rev-vdW-DF2_prefactor_over_the_top_at_300_°C_per_s": "3.5e+13", "log10_rate_constant_per_s": {"rev-vdW-DF2": [-3.0, -0.1, 2.0], "r²SCAN+rVV10": [-5.9, -2.5, -0.1], "optB88-vdW": [-1.7, 1.0, 2.9], "RPBE": [-0.6, 1.9, 3.7], "range": [5.3, 4.4, 3.8], "range_without_RPBE": [4.2, 3.5, 3.0]}}}, "in_rev-vdW-DF2": {"apart": {"CCHCHCHCHC*": "C to 4 Ir (×2); C to 1 Ir (×4)", "O*": "O to 2 Ir", "CCHCHCHCC*": "C to 3 Ir; C to 2 Ir; C to 1 Ir (×3); C to 4 Ir", "OH*": "O to 2 Ir"}, "along_the_path": {"before": {"eV_against_the_top_on_the_structures_mesh": -0.77, "parting_C8–H9_Å": 1.1, "forming_H9–O11_Å": 2.32, "bonded": "C to 4 Ir (×2); C to 1 Ir (×2); O to 2 Ir"}, "top": {"eV_against_the_top_on_the_structures_mesh": 0.0, "parting_C8–H9_Å": 1.31, "forming_H9–O11_Å": 1.38, "bonded": "C to 4 Ir (×2); C to 1 Ir; O to 2 Ir"}, "after": {"eV_against_the_top_on_the_structures_mesh": -1.53, "parting_C8–H9_Å": 3.08, "forming_H9–O11_Å": 0.98, "bonded": "C to 4 Ir; C to 1 Ir; C to 2 Ir; C to 3 Ir; O to 2 Ir"}}, "at_the_top": {"bonds_to_the_slab_Å": {"C1–Ir(s)": [2.15, 2.16, 2.17, 2.27], "C8–Ir(s)": [2.11], "C10–Ir(s)": [2.16, 2.18, 2.2, 2.21], "O11–Ir(s)": [2.01, 2.03]}, "own_bonds_Å": {"C1–C2": 1.43, "C2–C4": 1.4, "C4–C6": 1.39, "C6–C8": 1.41, "C8–H9": 1.31, "C8–C10": 1.43}, "bader_charge_e": -1.34, "bader_charges_e": {"C1": -0.43, "C2": 0.0, "C4": 0.01, "C6": 0.02, "C8": -0.22, "C10": -0.41, "O11": -0.82}, "work_function_eV": {"clean": 5.81, "with_it": 4.97}, "d_band_centre_of_the_bonded_atoms_when_clean_eV": -2.02, "largest_move_of_a_slab_atom_Å": 0.16, "wavenumbers_cm-1": "1299i 76 149 180 251 292 295 323 372 385 408 462 472 497 569 596 723 796 850 935 944 978 1014 1147 1206 1294 1345 1407 1460 1493 3033 3044 3086", "structure_Å": "C1 0.00 0.00 1.13; C2 -0.19 -0.07 2.55; H3 -0.95 0.62 2.95; C4 0.40 -0.94 3.47; H5 -0.01 -0.93 4.48; C6 1.46 -1.81 3.21; H7 1.78 -2.49 4.00; C8 2.22 -1.76 2.02; H9 2.99 -0.70 2.04; C10 2.82 -2.67 1.10; O11 4.09 -0.05 1.52; Ir(s) -1.29 -1.35 0.04; Ir(s) -1.26 1.37 0.02; Ir(s) 1.40 -1.30 0.14; Ir(s) 1.41 1.41 0.03; Ir(s) 4.18 -4.08 0.06; Ir(s) 4.24 -1.44 0.04; Ir(s) 1.48 -4.05 0.05; Ir(s) 4.16 1.39 0.12"}}, "run_times": ["a search for a fragment's poses with the learned potential PET-MAD (90 atoms): 1,062 s on 16 vCPUs (Intel Xeon).", "a search for a step's saddles with the learned potential PET-MAD (91 atoms): 1,961 s on 16 vCPUs (Intel Xeon).", "rev-vdW-DF2 search for a saddle and its ends in our DFT code, with the learned potential PET-MAD choosing the steps, 2 runs (91 atoms): 790 to 1,775 s each on 16 vCPUs (AMD EPYC, Intel Xeon).", "rev-vdW-DF2 relaxation of a slab in our DFT code (80 atoms): 58 s on 16 vCPUs (Intel Xeon).", "rev-vdW-DF2 single point on a slab in our DFT code, with a search for lower electronic states, 3 runs (80 to 91 atoms): 29 to 641 s each on 16 vCPUs (AMD EPYC).", "r²SCAN+rVV10 single point on a slab in our DFT code, with a search for lower electronic states, 2 runs (80 to 91 atoms): 193 to 475 s each on 16 vCPUs (AMD EPYC, Intel Xeon).", "optB88-vdW single point on a slab in our DFT code, with a search for lower electronic states, 2 runs (80 to 91 atoms): 49 to 103 s each on 16 vCPUs (AMD EPYC, Intel Xeon).", "RPBE single point on a slab in our DFT code, with a search for lower electronic states, 2 runs (80 to 91 atoms): 56 to 101 s each on 16 vCPUs (AMD EPYC, Intel Xeon).", "searches for saddles and their ends with a learned potential, and not DFT (91 atoms): 9 s on one shared H100.", "rev-vdW-DF2 force constants of an adsorbate by finite differences in our DFT code, 2 runs (91 atoms): 2,019 to 2,419 s each on 16 vCPUs (Intel Xeon)."]}